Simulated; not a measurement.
{"formula": "Sr6TiO8", "space_group": "Fm-3m", "property": "point defect", "of": {"defect": "Cl on O's site", "site": ["O", "24e", 0.203, 0, 0]}, "method": {"name": "HSE06 supercell at one k-point, with the atoms held where r²SCAN left them after a search in PBEsol, and corrected for its size", "program": "VASP 6.6.1, with our DFT code for the band gap and the permittivities, and pydefect 0.10.1 for the correction"}, "notes": ["Only the nearest neighbours are listed, so longer bonds may be left out.", "In such a compound of Ti, HSE06's gap may be too wide as well as too narrow, and the levels' depths err with it.", "The remaining notes are on the crystal's structure and ground state.", "In a wide-gap oxide of Ti, V, Nb, Ta, Mo or W, the gap in r²SCAN is typically 0 to 15% below the measured edge of absorption, by our tests."], "caution": "Some of these results are doubtful; see the notes after them.", "structure": {"cell": {"a": 10.024}, "sites": [["Sr", "24d", 0, 0.25, 0.25], ["Ti", "4a", 0, 0, 0], ["O", "8c", 0.25, 0.25, 0.25], ["O", "24e", 0.203, 0, 0]], "relaxed_in": "r²SCAN", "starting_structure": "a guess, made by putting other elements into a structure that a learned potential had relaxed, and scaling its cell"}, "values": {"host_band_gap_eV": 4.75, "stable_charges": [1, 0], "further_charges_may_be_stable": true, "transition_levels": [{"charges": "+1/0", "above_valence_band_eV": null, "below_conduction_band_eV": null}]}, "ground_state": {"method": "r²SCAN", "program": "our DFT code", "energy_above_hull_meV_per_atom": 74, "magnetic_order": "none"}, "notes_on_the_results": {"notes": ["Charges from +1 to −1 were calculated, in a supercell of 60 atoms whose images lie 10.0 Å apart. There, at one mean-value k-point, away from Γ, VASP relaxed ten defect structures with PBEsol, and then, with r²SCAN, the best at each charge that the defect held. A relaxation stops, often at its first step in the second functional, once it is predicted to gain under 4 meV more in the first or 8 meV in the second, and that gain is counted. One that runs out of steps may have up to 50 meV left. The size correction (after Kumagai and Oba) uses a static permittivity of 21. Of two sites it is on the one that is lowest at a charge of +1, by 2.38 eV in PBEsol. Its other charges were started only there, and on another site its levels may differ.", "VASP then ran HSE06 on two of the defect's structures and on the perfect cell, with the atoms held. Those are the states that were stable in r²SCAN or might become so, and the hybrid hasn't tested any other charge. The valence-band top is the perfect cell's highest level, moved by r²SCAN's step from its k-point to the true top, and the gap of 4.7 eV is HSE06's by our DFT code.", "As the Fermi level rises through the gap, the defect's charge goes from +1 to 0. (+1/0) isn't settled: at a charge of 0, the study in r²SCAN, with self-interaction taken out, traps its electron, and the hybrid binds it less than that study does, and by under 0.6 eV if at all, on a structure from that study. It isn't known whether the defect can turn negative.", "Counting from the valence-band top, the study from r²SCAN's energies, in the same gap, has (+1/0) at 3.68 eV. That study's energy at a charge of 0 isn't plain r²SCAN's, whose self-interaction tends to spread a carrier. The trapped electron's energy is taken from its orbital, as calculated in the same structure without that carrier.", "At a charge of +1, it has 4 Sr at 2.90 Å and 4 O at 3.32 Å, where O had 1 Ti at 2.04 Å and 4 Sr at 2.55 Å (of which 1 Ti is now 3.99 Å away), and lies 1.6 Å off the site.", "With self-interaction taken out, the study in r²SCAN traps an electron 1.07 eV from the conduction-band bottom, at a charge of 0. Methods can differ by half an eV or more on such a carrier, even on one structure.", "At a charge of −1 the extra electrons spread widely from each of the search's usual starting structures that settled in PBEsol, whose conduction band lies too low. So three distorted starting structures were relaxed again at a k-point where that band lies 0.18 eV higher. None gave a settled structure with those electrons localised in the gap. A DX centre isn't ruled out.", "These further numbers aren't settled. A state at a charge of 0 isn't counted, since a carrier is bound less than in r²SCAN with its self-interaction taken out. If it is counted, then by HSE06's own states, at +1 and 0, (+1/0) lies 0.59 eV below the conduction-band bottom.", "No starting structure put a second electron into the first one's distortion, so a state with two may lie lower than any here, which would deepen its level or add one."], "on_the_method": {"known_error": "Twenty donors' levels were 0.13 eV from measured ones on average, but the eight deeper than 0.1 eV were 0.3 off and the worst 1.2."}}, "run_times": {"this_property": ["Our DFT code, r²SCAN single point (15 atoms, 4×4×4 k-mesh): 6 s on 4 vCPUs (AMD EPYC).", "Our DFT code, HSE06 single point with band energies (15 atoms, 3×3×3 k-mesh, bands at 1 k-point): 20 s on 16 vCPUs (AMD EPYC).", "Our DFT code, r²SCAN single point with band energies (15 atoms, 4×4×4 k-mesh, bands at 4 k-points): 7 s on 4 vCPUs (AMD EPYC).", "Our DFT code, r²SCAN DFPT Γ-point phonons, permittivity and Born charges with their ground state (15 atoms, 4×4×4 k-mesh, further k-points of its own for the field's response): 46 s on 16 vCPUs (AMD EPYC).", "pydefect, finite-size charge corrections, 14 runs: 2 to 3 s each on 4 vCPUs (AMD EPYC), summing to 33 s.", "Its runs, timed or not, include those on the perfect crystal, and the semilocal search for the defect's structures."]}}